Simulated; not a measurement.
{"series": "recombinative desorption, as the reaction changes (crystal: GaN; face: (0001); cover of the other sites: H; site: two neighbouring top atoms; a guest atom: with one Si atom in the nearest like top site that isn't bonded to the site)", "what_changes": "the reaction", "about": "These values are gathered from the members' own records, and the series may have further members that aren't given here. A pair of members is compared in the methods that have both. The methods disagree on it if two put it in opposite orders, each by more than any stated margin, and it's otherwise too close to tell if one is within that margin. Signs are counted likewise. A percentage is null where the mean size is within the margin. Agreement between methods doesn't show that they're right.", "quantities": [{"quantity": "the barrier from the lowest earlier minimum on the surface to the saddle, in eV", "methods_and_checks": ["Plane-wave PAW DFT on slabs in the DFT code, with no zero-point terms. A learned potential proposed the structures, r²SCAN+rVV10 converged them, and any other method is a single point on those. This sort of step missed our check against measurements. Against 6 measured barriers to the desorption of H₂ from Si, Ge and diamond, and of HCl and HBr from Ge, with zero-point terms added and the lowest of our mechanisms for each, r²SCAN+rVV10 was off by 0.33 eV on average (15% of their mean size), and too high in 4. On the same structures the error was 0.34 eV (15%) in HSE06-D3(BJ), 0.43 eV (19%) in rev-vdW-DF2, 0.49 eV (21%) in RPBE. Of 8 differences over 0.3 eV between those cases, r²SCAN+rVV10 had the right sign in 8, and was off by 0.63 eV (39%) on average. Most of the references rest on desorption peaks with an assumed prefactor, and are uncertain by about 15%. The largest misses, on diamond, are each for one mechanism. RPBE has no dispersion term, so can put a state that dispersion binds, as it does a large adsorbed molecule, far too high. The methods' agreement is therefore also counted without it."], "members": [{"member": "CH₃* + H* → CH₄(g), at two neighbouring top atoms (Ga–CH₃ and Ga–H), with one top atom in four uncovered", "note": "Its own record lists a doubt.", "r²SCAN+rVV10": 2.71, "HSE06-D3(BJ)": 2.81, "rev-vdW-DF2": 2.49, "RPBE": 2.52}, {"member": "H* + H* → H₂(g), at two neighbouring top atoms (Ga–H and Ga–H), with one top atom in four uncovered", "note": "Its own record lists a doubt.", "r²SCAN+rVV10": 2.11, "HSE06-D3(BJ)": 2.16, "rev-vdW-DF2": 1.82, "RPBE": 1.84, "ωB97M-V": 2.29}, {"member": "NH₂* + H* → NH₃(g), at two neighbouring top atoms (Ga–NH₂ and Ga–H), with one top atom in four uncovered", "note": "Its own record lists a doubt.", "r²SCAN+rVV10": 1.81, "HSE06-D3(BJ)": 1.89, "rev-vdW-DF2": 1.62, "RPBE": 1.58}], "agreement": {"margin": 0.03, "all methods but RPBE": {"on_each_member's_sign": {"agree": 3, "disagree": 0}, "on_each_pair's_order": {"agree": 3, "disagree": 0}}, "all methods": {"on_each_member's_sign": {"agree": 3, "disagree": 0}, "on_each_pair's_order": {"agree": 3, "disagree": 0}}, "HSE06-D3(BJ) against r²SCAN+rVV10": {"on_each_member's_sign": {"agree": 3, "disagree": 0}, "on_each_pair's_order": {"agree": 3, "disagree": 0}, "mean_difference": 0.0767, "mean_absolute_difference_as_percent_of_the_mean_size": 3.5, "mean_absolute_difference_in_changes_between_members_as_percent_of_their_mean_size": 5.6}, "rev-vdW-DF2 against r²SCAN+rVV10": {"on_each_member's_sign": {"agree": 3, "disagree": 0}, "on_each_pair's_order": {"agree": 3, "disagree": 0}, "mean_difference": -0.233, "mean_absolute_difference_as_percent_of_the_mean_size": 10.6, "mean_absolute_difference_in_changes_between_members_as_percent_of_their_mean_size": 11.1}, "RPBE against r²SCAN+rVV10": {"on_each_member's_sign": {"agree": 3, "disagree": 0}, "on_each_pair's_order": {"agree": 3, "disagree": 0}, "mean_difference": -0.23, "mean_absolute_difference_as_percent_of_the_mean_size": 10.4, "mean_absolute_difference_in_changes_between_members_as_percent_of_their_mean_size": 8.9}}}, {"quantity": "the largest rise on the whole way from the reactants to the products, any desorption included, in eV", "methods_and_checks": ["Plane-wave PAW DFT on slabs in the DFT code, with no zero-point terms. A learned potential proposed the structures, r²SCAN+rVV10 converged them, and any other method is a single point on those. This sort of step missed our check against measurements. Against 6 measured barriers to the desorption of H₂ from Si, Ge and diamond, and of HCl and HBr from Ge, with zero-point terms added and the lowest of our mechanisms for each, r²SCAN+rVV10 was off by 0.33 eV on average (15% of their mean size), and too high in 4. On the same structures the error was 0.34 eV (15%) in HSE06-D3(BJ), 0.43 eV (19%) in rev-vdW-DF2, 0.49 eV (21%) in RPBE. Of 8 differences over 0.3 eV between those cases, r²SCAN+rVV10 had the right sign in 8, and was off by 0.63 eV (39%) on average. Most of the references rest on desorption peaks with an assumed prefactor, and are uncertain by about 15%. The largest misses, on diamond, are each for one mechanism. RPBE has no dispersion term, so can put a state that dispersion binds, as it does a large adsorbed molecule, far too high. The methods' agreement is therefore also counted without it."], "members": [{"member": "CH₃* + H* → CH₄(g), at two neighbouring top atoms (Ga–CH₃ and Ga–H), with one top atom in four uncovered", "note": "Its own record lists a doubt.", "r²SCAN+rVV10": 2.71, "HSE06-D3(BJ)": 2.81, "rev-vdW-DF2": 2.49, "RPBE": 2.52}, {"member": "H* + H* → H₂(g), at two neighbouring top atoms (Ga–H and Ga–H), with one top atom in four uncovered", "note": "Its own record lists a doubt.", "r²SCAN+rVV10": 2.24, "HSE06-D3(BJ)": 2.39, "rev-vdW-DF2": 2.03, "RPBE": 1.84, "ωB97M-V": 2.54}, {"member": "NH₂* + H* → NH₃(g), at two neighbouring top atoms (Ga–NH₂ and Ga–H), with one top atom in four uncovered", "note": "Its own record lists a doubt.", "r²SCAN+rVV10": 2.81, "HSE06-D3(BJ)": 2.9, "rev-vdW-DF2": 2.55, "RPBE": 1.97}], "agreement": {"margin": 0.03, "all methods but RPBE": {"on_each_member's_sign": {"agree": 3, "disagree": 0}, "on_each_pair's_order": {"agree": 3, "disagree": 0}}, "all methods": {"on_each_member's_sign": {"agree": 3, "disagree": 0}, "on_each_pair's_order": {"agree": 2, "disagree": 1}}, "HSE06-D3(BJ) against r²SCAN+rVV10": {"on_each_member's_sign": {"agree": 3, "disagree": 0}, "on_each_pair's_order": {"agree": 3, "disagree": 0}, "mean_difference": 0.113, "mean_absolute_difference_as_percent_of_the_mean_size": 4.4, "mean_absolute_difference_in_changes_between_members_as_percent_of_their_mean_size": 10.5}, "rev-vdW-DF2 against r²SCAN+rVV10": {"on_each_member's_sign": {"agree": 3, "disagree": 0}, "on_each_pair's_order": {"agree": 3, "disagree": 0}, "mean_difference": -0.23, "mean_absolute_difference_as_percent_of_the_mean_size": 8.9, "mean_absolute_difference_in_changes_between_members_as_percent_of_their_mean_size": 8.8}, "RPBE against r²SCAN+rVV10": {"on_each_member's_sign": {"agree": 3, "disagree": 0}, "on_each_pair's_order": {"agree": 2, "disagree": 1}, "mean_difference": -0.477, "mean_absolute_difference_as_percent_of_the_mean_size": 18.4, "mean_absolute_difference_in_changes_between_members_as_percent_of_their_mean_size": 114.0}}}, {"quantity": "the reaction energy, in eV", "methods_and_checks": ["Plane-wave PAW DFT on slabs in the DFT code, with no zero-point terms. A learned potential proposed the structures, r²SCAN+rVV10 converged them, and any other method is a single point on those. This sort of step missed our check against measurements. Against 6 measured barriers to the desorption of H₂ from Si, Ge and diamond, and of HCl and HBr from Ge, with zero-point terms added and the lowest of our mechanisms for each, r²SCAN+rVV10 was off by 0.33 eV on average (15% of their mean size), and too high in 4. On the same structures the error was 0.34 eV (15%) in HSE06-D3(BJ), 0.43 eV (19%) in rev-vdW-DF2, 0.49 eV (21%) in RPBE. Of 8 differences over 0.3 eV between those cases, r²SCAN+rVV10 had the right sign in 8, and was off by 0.63 eV (39%) on average. Most of the references rest on desorption peaks with an assumed prefactor, and are uncertain by about 15%. The largest misses, on diamond, are each for one mechanism. RPBE has no dispersion term, so can put a state that dispersion binds, as it does a large adsorbed molecule, far too high. The methods' agreement is therefore also counted without it."], "members": [{"member": "CH₃* + H* → CH₄(g), at two neighbouring top atoms (Ga–CH₃ and Ga–H), with one top atom in four uncovered", "note": "Its own record lists a doubt.", "r²SCAN+rVV10": 1.96, "HSE06-D3(BJ)": 2.11, "rev-vdW-DF2": 1.77, "RPBE": 1.27}, {"member": "H* + H* → H₂(g), at two neighbouring top atoms (Ga–H and Ga–H), with one top atom in four uncovered", "note": "Its own record lists a doubt.", "r²SCAN+rVV10": 2.24, "HSE06-D3(BJ)": 2.39, "rev-vdW-DF2": 2.03, "RPBE": 1.81, "ωB97M-V": 2.54}, {"member": "NH₂* + H* → NH₃(g), at two neighbouring top atoms (Ga–NH₂ and Ga–H), with one top atom in four uncovered", "note": "Its own record lists a doubt.", "r²SCAN+rVV10": 2.81, "HSE06-D3(BJ)": 2.9, "rev-vdW-DF2": 2.55, "RPBE": 1.97}], "agreement": {"margin": 0.03, "all methods but RPBE": {"on_each_member's_sign": {"agree": 3, "disagree": 0}, "on_each_pair's_order": {"agree": 3, "disagree": 0}}, "all methods": {"on_each_member's_sign": {"agree": 3, "disagree": 0}, "on_each_pair's_order": {"agree": 3, "disagree": 0}}, "HSE06-D3(BJ) against r²SCAN+rVV10": {"on_each_member's_sign": {"agree": 3, "disagree": 0}, "on_each_pair's_order": {"agree": 3, "disagree": 0}, "mean_difference": 0.13, "mean_absolute_difference_as_percent_of_the_mean_size": 5.6, "mean_absolute_difference_in_changes_between_members_as_percent_of_their_mean_size": 7.1}, "rev-vdW-DF2 against r²SCAN+rVV10": {"on_each_member's_sign": {"agree": 3, "disagree": 0}, "on_each_pair's_order": {"agree": 3, "disagree": 0}, "mean_difference": -0.22, "mean_absolute_difference_as_percent_of_the_mean_size": 9.4, "mean_absolute_difference_in_changes_between_members_as_percent_of_their_mean_size": 8.2}, "RPBE against r²SCAN+rVV10": {"on_each_member's_sign": {"agree": 3, "disagree": 0}, "on_each_pair's_order": {"agree": 3, "disagree": 0}, "mean_difference": -0.653, "mean_absolute_difference_as_percent_of_the_mean_size": 28.0, "mean_absolute_difference_in_changes_between_members_as_percent_of_their_mean_size": 48.2}}}]}